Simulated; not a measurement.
{"material": "PbI₂ on HfS₂", "family": "stacked monolayers of unlike semiconductors", "design": {"first": "HfS2", "second": "PbI2"}, "what": "The band offsets of one monolayer on another. The barrier for an electron is the second sheet's conduction edge less the first's, and for a hole the first's valence edge less the second's. Where a sheet's two faces are of different elements, the one named last faces the other sheet. A polar sheet's free structure may be given either way up. No sheet's stability was tested. Structures are Cartesian, in Å.", "method": "The programs are VASP 6.6.1 (our patched build r9) and our DFT code, both without spin polarisation. Each free sheet is relaxed in r²SCAN+rVV10 in VASP, within its structure type, after a rough relaxation in PBEsol. Its band edges against the vacuum are from HSE06 in VASP, plus a shift by spin–orbit coupling. Its r²SCAN edges, which are given for comparison, are also VASP's, without the coupling. For HfS₂, the spin–orbit shift is from r²SCAN in VASP. For PbI₂, the spin–orbit shift is the difference between HSE06's bands with and without the coupling, in our DFT code. That sheet's bands are then interpolated onto a finer k-mesh, with the help of r²SCAN's bands with the coupling, also from our DFT code. A slightly strained common cell gives the spacing, the binding and the dipole that joining makes, which is added to the offsets. The stack is relaxed in r²SCAN+rVV10 in VASP, with no dipole correction, and then in our DFT code, with a dipole correction, to forces of 0.03 eV/Å. Its binding and dipole are from single points in r²SCAN+rVV10 in our DFT code, with a dipole correction and without spin–orbit coupling. The common cell stands for a twisted or incommensurate stack, on which the spacing and binding depend. The sheets' mixing of states and screening of each other are left out, as are excitons, and an alloy is one ordered cell. The check against measurements used only VASP, with spin–orbit shifts from r²SCAN, so the steps in our DFT code are untested against measurement.", "check_against_measurements": {"summary": "No barrier for electrons was scored against a measurement in this family. Five between dichalcogenides of Mo, W or Pt were missed by 0.07 eV on average (Baranowski 2017, Li 2021, Catanzaro 2023, Zhao 2024, Zhang 2025). The one that was found for another sheet, from MoS₂ into BN, is converted from two measurements for holes that disagree (Xing 2020, Huberich 2026), and the calculation is 1.3 eV under their mean. The barrier for holes failed its check, mostly through doubtful measurements that it missed by up to 2.8 eV, as from WSe₂ into SnS₂ (Zribi 2019). It was 0.4 to 0.5 eV too small into BN from three dichalcogenides (Ulstrup 2019, Sushko 2020, Magorrian 2022), and 0.4 too large from MoSe₂ into PbI₂ (Xiao 2020). From WS₂ into GaS it is 0.97 eV, against 0.58 for stoichiometric GaS and 0.92 for a sulphur-poor film (Lu 2021). The least change below is a guess from those misses. No binding energy was checked.", "properties": {"barrier for electrons": {"bar": "unchecked", "least_change_taken_as_resolved": "0.6 eV"}}, "failed": {"barrier for holes": "an error in a change of 1.12 eV, against a bar of 0.35 and 1.07 for predicting no change, mostly through three doubtful measurements among nine"}}, "caution": "Some of these results are doubtful; see the notes after them.", "first": {"name": "HfS2", "formula": "HfS2", "structure_type": "octahedra, like CdI₂", "edges_against_the_facing_vacuum_eV": {"r2SCAN": {"valence": -6.692, "conduction": -5.065}, "HSE06": {"valence": -6.999, "conduction": -4.911}, "HSE06_with_spin_orbit_shift": {"valence": -6.925, "conduction": -4.918}}, "edges_in_this_cell's_zone": ["Γ", "M"], "gap_eV": 2.007, "least_direct_gap_eV": 2.883, "vacuum_rise_from_far_to_facing_side_eV": 0.0, "before_relaxing": {"symbols": ["S", "Hf", "S"], "cell": [[3.6465, 0.0, 0.0], [-1.82325, 3.157962, 0.0], [0.0, 0.0, 16.877623]], "positions": [[-0.0, 2.105308, 7.0], [0.0, 0.0, 8.438812], [1.82325, 1.052654, 9.877623]]}, "relaxed": {"symbols": ["S", "Hf", "S"], "cell": [[3.628752, 0.0, 0.0], [-1.814376, 3.142591, 0.0], [0.0, 0.0, 16.875097]], "positions": [[-0.0, 2.095061, 7.0], [-0.0, 0.0, 8.437548], [1.814376, 1.04753, 9.875097]]}}, "second": {"name": "PbI2", "formula": "PbI2", "structure_type": "octahedra, like CdI₂", "edges_against_the_facing_vacuum_eV": {"r2SCAN": {"valence": -6.648, "conduction": -3.652}, "HSE06": {"valence": -6.923, "conduction": -3.611}, "HSE06_with_spin_orbit_shift": {"valence": -6.747, "conduction": -4.297}}, "edges_in_this_cell's_zone": ["0.29 Å⁻¹ from Γ", "Γ"], "gap_eV": 2.45, "least_direct_gap_eV": 2.702, "vacuum_rise_from_far_to_facing_side_eV": 0.0, "before_relaxing": {"symbols": ["I", "Pb", "I"], "cell": [[4.4902, 0.0, 0.0], [-2.2451, 3.888627, 0.0], [0.0, 0.0, 17.543427]], "positions": [[0.0, 2.592418, 7.0], [0.0, 0.0, 8.771713], [2.2451, 1.296209, 10.543427]]}, "relaxed": {"symbols": ["I", "Pb", "I"], "cell": [[4.564774, 0.0, 0.0], [-2.282387, 3.95321, 0.0], [0.0, 0.0, 17.767776]], "positions": [[-0.0, 2.635473, 7.0], [-0.0, 0.0, 8.883888], [2.282387, 1.317737, 10.767776]]}}, "alignment": "type II, with electrons in HfS₂ and holes in PbI₂, 1.90 eV apart", "barriers_from_first_into_second_eV": {"electron": 0.546, "hole": -0.103}, "stack": {"principal_strains": [[-0.0001, -0.0001], [0.0001, 0.0001]], "spacing_A": 3.478, "rigid_binding_meV_per_A2": 10.75, "rise_of_second_sheet_by_the_dipole_eV": -0.075, "before_relaxing": {"symbols": ["S", "Hf", "S", "S", "Hf", "S", "S", "Hf", "S", "S", "Hf", "S", "S", "Hf", "S", "S", "Hf", "S", "S", "Hf", "S", "S", "Hf", "S", "S", "Hf", "S", "S", "Hf", "S", "S", "Hf", "S", "S", "Hf", "S", "S", "Hf", "S", "S", "Hf", "S", "S", "Hf", "S", "S", "Hf", "S", "S", "Hf", "S", "S", "Hf", "S", "S", "Hf", "S", "I", "Pb", "I", "I", "Pb", "I", "I", "Pb", "I", "I", "Pb", "I", "I", "Pb", "I", "I", "Pb", "I", "I", "Pb", "I", "I", "Pb", "I", "I", "Pb", "I", "I", "Pb", "I", "I", "Pb", "I", "I", "Pb", "I"], "cell": [[15.815101, 0.0, 0.0], [7.90755, 13.69628, 0.0], [0.0, 0.0, 24.179873]], "positions": [[14.150353, 3.84457, 7.0], [16.231288, 3.604284, 8.437548], [15.398915, 5.526569, 9.875097], [10.820858, 2.402856, 7.0], [12.901793, 2.162571, 8.437548], [12.06942, 4.084855, 9.875097], [7.491363, 0.961142, 7.0], [9.572298, 0.720857, 8.437548], [8.739925, 2.643142, 9.875097], [17.896035, 8.890568, 7.0], [19.97697, 8.650282, 8.437548], [19.144596, 10.572567, 9.875097], [14.56654, 7.448854, 7.0], [16.647475, 7.208568, 8.437548], [15.815101, 9.130853, 9.875097], [11.237045, 6.00714, 7.0], [13.31798, 5.766855, 8.437548], [12.485606, 7.68914, 9.875097], [7.90755, 4.565427, 7.0], [9.988485, 4.325141, 8.437548], [9.156111, 6.247426, 9.875097], [4.578055, 3.123713, 7.0], [6.65899, 2.883427, 8.437548], [5.826616, 4.805712, 9.875097], [1.24856, 1.681999, 7.0], [3.329495, 1.441714, 8.437548], [2.497122, 3.363999, 9.875097], [13.734166, 0.240286, 7.0], [0.0, 0.0, 8.437548], [14.982728, 1.922285, 9.875097], [18.312222, 12.494852, 7.0], [20.393157, 12.254566, 8.437548], [11.653233, 0.480571, 9.875097], [14.982727, 11.053138, 7.0], [17.063662, 10.812853, 8.437548], [16.231288, 12.735138, 9.875097], [11.653232, 9.611425, 7.0], [13.734167, 9.371139, 8.437548], [12.901793, 11.293424, 9.875097], [8.323737, 8.169711, 7.0], [10.404672, 7.929425, 8.437548], [9.572298, 9.85171, 9.875097], [4.994242, 6.727997, 7.0], [7.075177, 6.487712, 8.437548], [6.242803, 8.409996, 9.875097], [17.479848, 5.286284, 7.0], [3.745682, 5.045998, 8.437548], [18.728409, 6.968283, 9.875097], [12.069419, 13.215709, 7.0], [14.150353, 12.975423, 8.437548], [5.41043, 1.201428, 9.875097], [8.739924, 11.773995, 7.0], [10.820859, 11.533709, 8.437548], [9.988485, 13.455994, 9.875097], [21.22553, 10.332281, 7.0], [7.491364, 10.091996, 8.437548], [22.474091, 12.014281, 9.875097], [18.760951, 9.300854, 17.179873], [20.078876, 11.583567, 15.295985], [17.443026, 11.583566, 13.412097], [14.807176, 7.01814, 17.179873], [16.125101, 9.300853, 15.295985], [13.489251, 9.300853, 13.412097], [14.807176, 2.452714, 17.179873], [16.125101, 4.735427, 15.295985], [13.489251, 4.735426, 13.412097], [10.853401, 9.300854, 17.179873], [12.171326, 11.583567, 15.295985], [9.535475, 11.583566, 13.412097], [10.853401, 4.735427, 17.179873], [12.171326, 7.01814, 15.295985], [9.535475, 7.01814, 13.412097], [10.853401, 0.17, 17.179873], [12.171326, 2.452713, 15.295985], [9.535475, 2.452713, 13.412097], [6.899626, 7.01814, 17.179873], [8.21755, 9.300853, 15.295985], [5.5817, 9.300853, 13.412097], [6.899626, 2.452714, 17.179873], [8.217551, 4.735427, 15.295985], [5.5817, 4.735426, 13.412097], [14.807176, 11.583567, 17.179873], [8.217551, 0.17, 15.295985], [5.5817, 0.17, 13.412097], [2.94585, 4.735427, 17.179873], [4.263775, 7.01814, 15.295985], [17.443026, 7.01814, 13.412097], [2.94585, 0.17, 17.179873], [4.263775, 2.452713, 15.295985], [1.627925, 2.452713, 13.412097], [6.899626, 11.583567, 17.179873], [0.31, 0.17, 15.295985], [13.489251, 0.17, 13.412097]]}, "relaxed": {"symbols": ["S", "Hf", "S", "S", "Hf", "S", "S", "Hf", "S", "S", "Hf", "S", "S", "Hf", "S", "S", "Hf", "S", "S", "Hf", "S", "S", "Hf", "S", "S", "Hf", "S", "S", "Hf", "S", "S", "Hf", "S", "S", "Hf", "S", "S", "Hf", "S", "S", "Hf", "S", "S", "Hf", "S", "S", "Hf", "S", "S", "Hf", "S", "S", "Hf", "S", "S", "Hf", "S", "I", "Pb", "I", "I", "Pb", "I", "I", "Pb", "I", "I", "Pb", "I", "I", "Pb", "I", "I", "Pb", "I", "I", "Pb", "I", "I", "Pb", "I", "I", "Pb", "I", "I", "Pb", "I", "I", "Pb", "I", "I", "Pb", "I"], "cell": [[15.815101, 0.0, 0.0], [7.90755, 13.69628, 0.0], [0.0, 0.0, 24.205811]], "positions": [[14.107908, 3.833202, 7.090298], [16.197706, 3.600865, 8.513219], [15.374824, 5.523305, 9.959659], [10.818169, 2.369758, 7.041334], [12.865633, 2.155334, 8.541425], [11.989128, 4.084815, 9.936142], [7.469747, 0.909463, 7.000841], [9.534021, 0.714462, 8.48031], [8.666613, 2.660136, 9.849008], [17.839646, 8.899834, 7.062258], [19.946532, 8.646107, 8.456004], [19.121675, 10.535182, 9.956435], [14.522848, 7.452231, 7.09333], [16.616045, 7.204822, 8.507823], [15.792747, 9.117048, 9.977941], [11.235813, 6.012329, 7.03555], [13.283596, 5.758698, 8.525563], [12.426412, 7.672436, 9.962507], [7.896771, 4.555247, 6.93398], [9.952803, 4.314978, 8.420397], [9.084883, 6.219257, 9.848878], [4.513865, 3.098217, 6.955172], [6.621227, 2.877635, 8.358481], [5.802105, 4.798993, 9.789855], [1.179721, 1.666369, 7.0716], [3.292158, 1.439202, 8.456472], [2.503138, 3.383867, 9.885058], [13.704175, 0.230936, 7.114096], [15.780406, -0.00486, 8.558661], [14.952371, 1.932882, 9.984402], [18.290971, 12.470025, 7.084972], [20.359167, 12.248399, 8.549679], [11.590223, 0.480166, 9.968421], [14.949642, 11.026527, 7.088963], [17.028873, 10.80846, 8.534224], [16.185028, 12.752096, 9.942161], [11.637451, 9.619599, 7.084812], [13.698851, 9.364834, 8.550008], [12.871155, 11.309237, 9.968778], [8.315406, 8.205422, 7.004817], [10.370597, 7.919072, 8.477466], [9.532968, 9.821753, 9.944756], [4.942119, 6.751726, 6.95591], [7.042729, 6.480691, 8.360979], [6.21791, 8.354221, 9.870332], [17.397791, 5.28757, 7.029201], [3.712297, 5.043583, 8.384092], [18.732011, 6.937754, 9.882832], [12.024431, 13.18554, 7.053895], [14.111368, 12.971646, 8.486639], [5.388423, 1.241935, 9.86511], [8.708792, 11.787815, 7.093526], [10.784857, 11.527747, 8.532622], [9.97985, 13.475793, 9.959201], [21.195513, 10.359374, 7.063097], [7.459126, 10.084273, 8.498505], [22.446904, 11.985803, 9.981779], [18.809764, 9.313054, 17.158311], [20.131396, 11.605868, 15.289894], [17.509514, 11.591662, 13.394756], [14.870813, 7.02683, 17.157933], [16.175472, 9.313987, 15.273778], [13.54724, 9.313606, 13.388072], [14.875395, 2.462788, 17.182182], [16.175398, 4.735149, 15.28042], [13.555599, 4.740274, 13.395224], [10.900771, 9.29885, 17.15804], [12.223378, 11.584912, 15.27733], [9.578728, 11.602281, 13.396745], [10.910204, 4.751874, 17.153391], [12.236144, 7.032209, 15.273743], [9.604381, 7.064386, 13.404767], [10.903545, 0.195777, 17.174733], [12.245118, 2.460856, 15.289632], [9.635271, 2.456255, 13.406023], [6.945137, 7.020908, 17.140164], [8.264359, 9.326767, 15.281357], [5.615331, 9.346515, 13.403283], [6.957746, 2.470448, 17.138455], [8.284956, 4.750903, 15.26737], [5.624755, 4.737648, 13.41712], [14.858751, 11.59988, 17.156081], [8.286118, 0.174786, 15.276419], [5.646893, 0.145213, 13.402409], [3.012951, 4.738493, 17.146323], [4.303946, 7.034703, 15.270419], [17.464281, 7.024827, 13.398331], [3.004781, 0.167685, 17.166416], [4.311955, 2.441838, 15.274099], [1.658812, 2.427389, 13.402195], [6.943043, 11.585933, 17.183035], [0.357315, 0.170494, 15.295068], [13.552715, 0.181172, 13.395294]]}}, "notes_on_the_results": {"warnings": ["One barrier is too near zero for this method to settle the type of alignment."]}, "run_times": ["HSE06 bands of a free sheet in our DFT code, on 12×12 k-points (3 atoms): 80 s on 16 vCPUs (Intel Xeon).", "HSE06 bands of a free sheet with spin–orbit coupling in our DFT code, on 12×12 k-points (3 atoms): 552 s on 16 vCPUs (Intel Xeon).", "r²SCAN bands of a free sheet with spin–orbit coupling in our DFT code, on 24×24 k-points (3 atoms): 36 s on 16 vCPUs (Intel Xeon).", "relaxation in r²SCAN+rVV10, in our DFT code (93 atoms): 122 s on 16 vCPUs (AMD EPYC).", "single point in r²SCAN+rVV10, in our DFT code, 3 runs (36 to 93 atoms): 22 to 73 s each on 16 vCPUs (AMD EPYC, Intel Xeon)."]}